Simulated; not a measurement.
{"formula": "Ti3Al", "space_group": "Pmmn", "property": "dilute substitutional solute", "of": {"solute": "La"}, "method": {"name": "r²SCAN supercell, relaxed in a fixed cell and corrected for its strain", "program": "dft", "known_error": "In pure non-magnetic metals, plain r²SCAN missed 22 measured heats of solution by 0.13 eV on average and up to 0.5, 32 changes of volume by 0.6 Å³ and up to 3.8, with transition metals' the worst, and 18 bindings with a vacancy by 0.07 eV and up to 0.2, and all three heats at saturation were 0.3 to 0.7 eV too high; no compound was checked; no magnet was checked in this functional."}, "notes": ["One atom of La took the place of one of Ti or Al in an antiferromagnetic supercell of 64 atoms that repeats every 10.8 Å, and the atoms were relaxed in the fixed cell. Each of three unlike sites was calculated.", "An element's sites are numbered in the order in which the structure lists them."], "caution": "Some of these results are doubtful; see the notes after them.", "structure": {"origin_choice": 2, "cell": {"a": 4.642, "b": 5.589, "c": 5.149}, "sites": [["Ti", "2a", 0.25, 0.25, 0.1387], ["Ti", "4e", 0.25, 0.0024, 0.6524], ["Al", "2b", 0.25, 0.75, 0.1644]], "relaxed_in": "r²SCAN", "starting_structure": "a calculated one from the Open Quantum Materials Database"}, "values": {"heat_of_solution_from_its_element_eV": null, "heat_of_solution_at_saturation_eV": null, "change_of_volume_Å3_per_solute_atom": null}, "ground_state": {"method": "r²SCAN", "program": "dft", "energy_above_hull_meV_per_atom": 13, "magnetic_order": "antiferromagnetic"}, "notes_on_the_results": {"notes": ["Those differ slightly, which adds to the error of any difference between the runs, and can by itself fail a check.", "With the La on Ti2, a check fails. It changes the moments of atoms over 5.1 Å away by up to 0.6 μB, so the supercell has left the crystal's magnetic state. With the La on Al, a check fails. It changes the moments of atoms over 5.0 Å away by up to 0.5 μB, so the supercell has left the crystal's magnetic state. So the numbers below are only as calculated, and none counts as a value.", "Its heat of solution on Ti2 is 2.00 eV, counted from double hcp La (space group P6_3/mmc). That is for the growth of the host that favours the solute most, with a chemical potential, counted from the element at 0 K, of −0.11 eV for Ti, in equilibrium with solid Ti₂Al (structure by analogy). The heat would be 2.05 eV on Ti1 and 2.43 eV on Al, in the growth that favours each. So those differences needn't be site preferences. The La prefers the site of Ti2 to that of Al by 0.77 eV where the host is grown poorest in Ti, and the site of Ti2 to that of Al by 0.32 eV where it is poorest in Al. At saturation the heat on Ti2 is 2.08 eV, with chemical potentials, counted from the elements at 0 K, of −0.05 eV for La and −0.08 eV for Ti, in equilibrium with solid La₃Al from the Materials Project. The higher the heat at saturation, the less dissolves.", "With the La on Ti2, relaxing moves the nearest atoms: 8 Ti by 0.01 to 0.20 Å outwards; 4 Al by 0.13 Å outwards on average. The La ends 0.12 Å off the site, and as nearest neighbours has 8 Ti at 2.88 to 3.05 Å and 4 Al at 3.00 to 3.17 Å. By the cell's stress and the host's bulk modulus, each atom of La would swell the crystal by 12.8 Å³, or 77% of a mean atom's volume. For the fixed cell's strain, 0.03 eV has been taken off its energy there. For a large misfit, larger cells changed the heats by up to 0.2 eV in our three tests, and may change them by more. The La itself has next to no moment. The cell has a net moment of 1.59 μB.", "On Ti1 the La would change the volume by +13.4 Å³, and has 8 Ti at 2.83 to 3.19 Å and 4 Al at 2.92 Å.", "No site between the atoms was calculated. Each cell was relaxed again after the La had been pushed 0.3 Å off its place, so that no symmetry could hold it. That gained no more than 0.02 eV. A lower form may still have been missed. Zero-point motion and the entropy of vibrations are left out.", "The remaining notes are on the crystal's structure and ground state.", "The crystal lies 13 meV per atom above another structure of this formula, one from the Materials Project in space group P6_3/mmc.", "DFT often gives a metal weak moments that the real one lacks, so this one's may not be real."]}, "run_times": {"this_property": ["Choice of a supercell: 2 s on 16 vCPUs (Intel Xeon).", "r²SCAN single point, 6 runs (spin-polarised): from 41 s (8 atoms, 1,512 k-points) to 20 min (64 atoms, 189 k-points) on 16 vCPUs, summing to 45 min.", "r²SCAN relaxation in a fixed cell, 8 runs (64 atoms, 16 k-points, spin-polarised): from 67 s (4 steps) to 14 min (13 steps) on 16 vCPUs (AMD EPYC), summing to 43 min.", "r²SCAN relaxation in a fixed cell, with its SCF unconverged (64 atoms, 16 k-points, spin-polarised): 17 min on 16 vCPUs (AMD EPYC).", "r²SCAN relaxation in a fixed cell (64 atoms, 16 k-points, spin-polarised, 10 steps): 1.8 h on 32 vCPUs (AMD EPYC).", "Together these used 86 vCPU-hours.", "Its runs, timed or not, include those on the perfect crystal, but not any shared ones behind its elements' energies and its competing phases."]}}